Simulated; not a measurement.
{"formula": "Pb2UF8", "space_group": "I4/mmm", "property": "band gap", "method": {"name": "HSE06, without phonons or spin–orbit coupling", "program": "dft", "known_error": "We have no test on such magnets, and in our tests on four magnetic dioxides of actinides HSE06 missed the measured gap by 0.3 eV on average."}, "notes": ["Spin–orbit coupling, which is left out, may narrow this gap.", "In our tests on 186 insulators with lead, it took 0.3 eV off the gap in the median, and up to 1.4.", "The remaining notes are on the crystal's structure and ground state.", "The ground state's moments on uranium are the spins alone, without the orbital moments that spin–orbit coupling brings. The real moments on uranium, and their order, may be quite different, or they may vanish.", "An order of f orbitals can distort a crystal far more here than it really does.", "r²SCAN+U can choose the wrong magnetic order, or give one to a crystal that really has none."], "caution": "The crystal's structure or ground state is in some doubt; see the notes after the results.", "structure": {"cell": {"a": 5.977, "c": 11.148}, "sites": [["Pb", "4d", 0, 0.5, 0.25], ["U", "2a", 0, 0, 0], ["F", "16m", 0.2183, 0.2183, 0.123]], "relaxed_in": "r²SCAN+U (U = 1 eV on uranium)", "starting_structure": "a calculated one, made by putting other elements into a structure from the Materials Project or the Crystallography Open Database and relaxing it with the learned potential PET-OMat"}, "values": {"band_gap_eV": 3.26, "gap_type": "direct", "valence_top_at": "Γ", "conduction_bottom_at": "Γ", "least_direct_gap_eV": 3.26, "band_gap_with_spin_orbit_eV": null, "sizes_of_the_largest_moments_within_atomic_spheres_μB": {"U": 1.72}}, "ground_state": {"method": "r²SCAN+U", "program": "dft", "energy_above_hull_meV_per_atom": 60, "band_gap_eV": 1.72, "band_gap_with_spin_orbit_eV": 1.56, "magnetic_order": "ferromagnetic", "kind_of_order_is_decided_in_this_method": false}, "notes_on_the_results": {"notes": ["Both edges belong to the majority spin.", "HSE06 with spin–orbit coupling isn't set up here for magnets. The change that the coupling makes in r²SCAN+U would leave a gap of 3.11 eV, but what it does to this partly filled shell there needn't hold in HSE06.", "The remaining notes are on the crystal's structure and ground state.", "The crystal lies 60 meV per atom above another structure of this formula, one from Alexandria in space group C2/m.", "The magnetic order is undecided, since the lowest states are too close to rank with confidence.", "The gap depends on the order: in r²SCAN+U and on the same k-points, another state, with opposed spins and no net moment, has a gap that is 0.13 eV wider.", "An order of the f orbitals strains the crystal by up to 1.1% and shifts atoms by up to 0.03 Å, which is averaged out in the structure that is given."]}, "run_times": {"this_property": ["HSE06 single point with band energies, 2 runs (11 atoms, 32 k-points, bands at 3 k-points, spin-polarised): 85 s to 4.3 min each on 16 vCPUs.", "PBEsol+U single point, 2 runs (11 atoms, 16 k-points, spin-polarised): 6 to 7 s each on 4 vCPUs (Intel Xeon).", "PBEsol+U search for the lowest filling of the orbitals (11 atoms, 16 k-points, spin-polarised, light settings): 16 s on 4 vCPUs (Intel Xeon 6975P-C).", "Together these used 94 vCPU-minutes."]}}